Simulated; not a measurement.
{"formula": "BaO", "space_group": "P6_3/mmc", "property": "infrared spectrum", "method": {"name": "r²SCAN, from the harmonic vibrations at Γ and the Born charges", "program": "dft", "known_error": "In our tests of r²SCAN on 200 measured infrared and Raman lines of 41 crystals, half of the frequencies were within 1.6% and nine in ten within 7%, soft ones worst, but no intensity was compared with a measurement."}, "notes": ["The lines are at their harmonic, transverse frequencies. Stability away from Γ wasn't calculated. Intensities are areas, averaged over directions and for a mole of the formula as it's written. A relative one has the largest as 100, and is null where symmetry forbids the line. Brackets give the direction of the field that is absorbed. Only the main shares of the kinetic energy are given. A line with no motion named may still stretch bonds.", "The remaining notes are on the crystal's structure and ground state.", "A real form can lie above another if it is made at high pressure or temperature. DFT can also misrank two forms, as r²SCAN puts rutile above anatase, and hcp Co above bcc.", "The gap in r²SCAN is typically 20 to 30% too narrow, by our tests."], "structure": {"cell": {"a": 3.787, "c": 6.617}, "sites": [["Ba", "2c", "1/3", "2/3", 0.25], ["O", "2a", 0, 0, 0]], "relaxed_in": "r²SCAN", "starting_structure": "a calculated one from the Materials Project"}, "values": {"infrared_active_lines": 2, "strongest_line_cm-1": 206, "its_intensity_km_per_mol": 826, "total_intensity_km_per_mol": 1392, "highest_polar_longitudinal_frequency_cm-1": 427, "lines": [{"frequency_cm-1": 79, "symmetry": "E2g", "relative_intensity": null, "raman_active": true, "kinetic_energy": "Ba 100%"}, {"frequency_cm-1": 144, "symmetry": "A2u (∥ c)", "relative_intensity": 68, "raman_active": false, "kinetic_energy": "O 90%", "motion": "stretches Ba–O"}, {"frequency_cm-1": 158, "symmetry": "E2u", "relative_intensity": null, "raman_active": false, "kinetic_energy": "O 100%", "motion": "stretches Ba–O"}, {"frequency_cm-1": 171, "symmetry": "B1g", "relative_intensity": null, "raman_active": false, "kinetic_energy": "Ba 100%"}, {"frequency_cm-1": 206, "symmetry": "E1u (⊥ c)", "relative_intensity": 100, "raman_active": false, "kinetic_energy": "O 90%", "motion": "stretches Ba–O"}, {"frequency_cm-1": 432, "symmetry": "B2u", "relative_intensity": null, "raman_active": false, "kinetic_energy": "O 100%", "motion": "stretches Ba–O"}]}, "measured": ["Measured on BaO (cubic, Fm-3m): zone-centre LO phonon 425 cm⁻¹."], "ground_state": {"method": "r²SCAN", "program": "dft", "energy_above_hull_meV_per_atom": 15, "magnetic_order": "none"}, "notes_on_the_results": {"notes": ["By symmetry, the optical modes are E2g, seen in Raman spectra alone; A2u + E1u, seen in infrared spectra alone; and B1g + B2u + E2u, seen in neither.", "The Born charges, as means over directions and each element's atoms, are 2.60 for Ba and −2.60 for O.", "The remaining notes are on the crystal's structure and ground state.", "The crystal lies 15 meV per atom above another structure of this formula, a measured one (COD 9008599) in space group Fm-3m."]}, "run_times": {"this_property": ["r²SCAN DFPT Γ-point phonons, permittivity and Born charges with their ground state (4 atoms, 196 k-points, 256-point k-mesh for the field's response in a reduced basis): 37 s on 4 vCPUs (AMD EPYC)."]}}